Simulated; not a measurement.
{"formula": "FeTiIrO6", "space_group": "P-31c", "property": "relaxed structure and formation energy", "method": {"name": "r²SCAN+U (U = 2.5 eV on Fe and 1.4 eV on Ti)", "program": "our DFT code", "known_error": "On oxides and halides with a U in our tests, it missed measured formation enthalpies by 0.03 eV per atom and volumes by 1% on average. Its competing phases and elements may have used any of our builds. Put on one zero, their energies agreed within 0.13 meV per atom in nine of ten, but about one magnetic run in fifty ended in another state."}, "notes": ["A learned potential took the relaxation's first steps, and DFT finished it. No distortion of lower symmetry was looked for, except any that an order of spins or orbitals brings, so the crystal may be unstable against one.", "The values with spin–orbit coupling rest on a further run, with no atom moved and the spins started along c. All the others leave it out. In our tests on six compounds, our DFT code and VASP differed by 0.01 eV per atom on average in the coupling's effect on the formation energy.", "The hull is built from a list of measured and predicted phases of these elements, in the same method. Most of those were relaxed by a learned potential and then loosely by DFT, which in a few left the potential's cell as it was.", "The energies of the metals with a U, and of O₂, F₂ and Cl₂, each have a shift that is fitted to measured formation enthalpies.", "The states at the Fermi level are averaged over about 0.1 eV.", "The formation energy is relative to Fe's fitted energy, Ti's fitted energy, fcc Ir and O₂'s fitted energy.", "Our list of phases has no other structure of this formula, so none was compared.", "The magnetic orders were compared without spin–orbit coupling, which is strong on Ir, and can change which is lowest.", "r²SCAN+U can choose the wrong magnetic order, or give one to a crystal that really has none."], "caution": "Some of these results are doubtful; see the notes after them.", "values": {"formation_energy_eV_per_atom": -1.837, "energy_above_hull_meV_per_atom": 97, "band_gap_eV": 0.0, "states_at_fermi_level_per_eV_per_atom": 0.31, "unenhanced_sommerfeld_coefficient_mJ_per_K2_per_mol_of_atoms": 0.72, "density_g_per_cm3": 6.92, "volume_Å3_per_atom": 10.45, "magnetic_order": "ferrimagnetic", "kind_of_order_is_decided_in_this_method": true, "net_moment_μB_per_formula_unit": 3.0, "formation_energy_with_spin_orbit_eV_per_atom": -1.852, "band_gap_with_spin_orbit_eV": 0.0, "states_at_fermi_level_with_spin_orbit_per_eV_per_atom": 0.19, "dimensions_of_bonding": 3, "is_polar": false, "nearest_neighbours_Å": {"Ir–O": 1.96, "Ti–O": 1.96, "Fe–O": 2.03}, "neighbours": {"Fe": "6 O at 2.03 Å [FeO₆ octahedron]", "Ti": "6 O at 1.96 Å [TiO₆ octahedron, angles 86 to 93°]", "Ir": "6 O at 1.96 Å [IrO₆ octahedron, angles 86 to 93°]", "O": "1 Ti at 1.96 Å, 1 Ir at 1.96 Å and 1 Fe at 2.03 Å"}, "shortest_distances_of_other_pairs_Å": {"Ti–Ir": 2.87, "Fe–Ti": 3.61, "Fe–Ir": 3.61}, "lowest_mixture_of_other_formulas": [{"formula": "FeIr2O6", "space_group": "P4_2/mnm", "share_of_atoms": 0.5, "formation_energy_eV_per_atom": -1.194, "structure_is_from": "our own calculations"}, {"formula": "TiO2", "space_group": "I4_1/amd", "share_of_atoms": 0.333, "formation_energy_eV_per_atom": -3.301, "structure_is_from": "the Materials Project"}, {"formula": "Fe2O3", "space_group": "R-3c", "share_of_atoms": 0.139, "formation_energy_eV_per_atom": -1.703, "structure_is_from": "the Materials Project"}, {"formula": "O2", "share_of_atoms": 0.028}], "energy_above_that_mixture_meV_per_atom": 97}, "structure": {"cell": {"a": 4.965, "c": 8.809}, "sites": [["Fe", "2b", 0, 0, 0], ["Ti", "2c", "1/3", "2/3", 0.25], ["Ir", "2d", "2/3", "1/3", 0.25], ["O", "12i", 0.001, 0.3392, 0.1286]], "relaxed_in": "r²SCAN+U (U = 2.5 eV on Fe and 1.4 eV on Ti)", "before_relaxation": {"source": "a calculated one from the Alexandria database", "space_group": "P-31c", "cell": {"a": 5.004, "c": 8.954}, "sites": [["Fe", "2b", 0, 0, 0], ["Ti", "2c", "1/3", "2/3", 0.25], ["Ir", "2d", "2/3", "1/3", 0.25], ["O", "12i", 0.0021, 0.3392, 0.1289]]}}, "notes_on_the_results": {"notes": ["Through its 6 O, Fe shares corners with 6 Ti and 6 Ir. Through its 6 O, Ti shares edges with 3 Ir, and corners with 6 Fe. Through its 6 O, Ir shares edges with 3 Ti, and corners with 6 Fe.", "The TiO₂ in the mixture lies 8 meV per atom below its usual form, which is in space group P4_2/mnm (COD 9001681).", "The Ir ions lie on a symmetry axis and, by a rough count from the net moment, may have their d level partly filled, and no run started from a Jahn–Teller distortion that alternates from ion to ion. So r²SCAN+U could have missed a gap that needs such a distortion, or an order of the orbitals or charges.", "Occupations of the d shells' natural orbitals, out of 1 for each spin, with U = 2.5 eV on Fe and 1.4 eV on Ti: Fe, majority 0.99 × 3, 0.98 × 2 and minority 0.25 × 2, 0.11, 0.08 × 2; Ti, majority 0.30 × 2, 0.18, 0.17 × 2 and minority 0.29 × 2, 0.16 × 3.", "The electrons with a U may settle in several states, and this is the lowest that a search found in this cell.", "The crystal comes out as a metal with its U, which suits insulators: a U favours moments, and an order of charges or orbitals that would open a gap can be missed."]}, "run_times": {"relaxation_and_ground_state": ["The learned potential PET-OMat, first guess at the structure, which DFT may not use (18 atoms): 10 s on 4 vCPUs (AMD EPYC).", "Our DFT code, r²SCAN+U single point, 12 runs (18 atoms): from 8 s (48 k-points, spin-polarised, light settings) to 21 s (144 k-points, spin-polarised, light settings) on 4 vCPUs (AMD EPYC), summing to 2.7 min.", "Our DFT code, r²SCAN+U single point, 9 runs (spin-polarised): from 8 s (18 atoms, 144 k-points, light settings) to 1.7 min (36 atoms, 72 k-points, light settings) on 16 vCPUs, summing to 6.1 min.", "Our DFT code, r²SCAN+U search for the lowest filling of the orbitals, 2 runs (18 atoms, 18 k-points, spin-polarised, light settings): 10 to 14 s each on 4 vCPUs (AMD EPYC).", "Our DFT code, r²SCAN+U relaxation, 4 runs (spin-polarised): from 18 s (18 atoms, 320 k-points, 5 steps) to 2.4 min (36 atoms, 108 k-points, 12 steps) on 16 vCPUs, summing to 5.5 min.", "Our DFT code, r²SCAN+U single point with band energies, 2 runs (18 atoms, 600 k-points, spin-polarised): 15 s (bands at 34 k-points) and 24 s (bands at 151 k-points) on 16 vCPUs (AMD EPYC).", "Our DFT code, r²SCAN+U single point with density of states (18 atoms, 144 k-points, 1,152-point k-mesh for the density of states, spin-polarised): 13 s on 16 vCPUs (AMD EPYC).", "Our DFT code, r²SCAN+U+SOC single point with density of states (18 atoms, 144 k-points, 1,152-point k-mesh for the density of states): 42 s on 16 vCPUs (AMD EPYC).", "Together these used 3.7 vCPU-hours."]}}